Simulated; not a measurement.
{"material": "amorphous SiO₂/largely crystalline HfO₂ with an oxide layer of 75% Ce and 25% Dy", "family": "dipole layers between amorphous silica and largely crystalline hafnia", "design": {"dopant": "Ce", "codopant": "Dy", "share": 25}, "added_cations_1e14_per_cm2": {"Ce": 5.44, "Dy": 1.81}, "method": "Learned potentials made this structure. NEP89 quenched the two films, and PET-MAD relaxed them, and then, with every mass set to 25 u, melted the middle of the stack at 5000 K, held it at 3200 K for 4.5 ps, cooled it to 1400 K in 9 ps and then to 100 K, and relaxed it. r²SCAN in our DFT code at 500 eV (PAW, Γ point, dipole correction) then relaxed it for up to 12 steps, towards 0.12 eV/Å. Atoms tagged 0 stayed where the potentials put them, and those tagged 2 moved as one body. The undoped stacks' and crystalline oxides' values were calculated beforehand in our DFT code, with the same PAW files. A threshold shift is the vacuum step of a blank, which is the same stack with a layer of HfO₂, less this stack's. The learned potential is poor for open 4f shells, so it melted Y in place of Dy, and only the DFT relaxation tells the two apart. There Dy is trivalent, with its 4f electrons held in the core, so their levels are left out of the gap.", "check_against_measurements": "This method missed its check: for six elements, differences between mean shifts were 0.32 V off, where 0.25 was allowed and predicting no change gives 0.44. That supports a large change's direction, and not its size. The other quantities are unchecked. No measured shift was compared for Ce. Measured with Dy alone, in other stacks: about −0.25 V from a 1 nm cap, of which an unknown share reached the interface (Van Elshocht et al., Journal of Vacuum Science and Technology B 27, 209, 2009).", "limits": "There is no silicon channel, gate metal or fixed charge, and the layer was put at the interface by hand. The potentials have no explicit long-range electrostatics. PET-MAD's energies favour large dipoles more than r²SCAN's do, so it probably exaggerates differences between layers. The slab's free faces can set its gap. The melt's height is fixed by an assumed volume for each oxide, which the added thickness mostly repeats.", "note": "This is one small glass. Its step scatters from glass to glass by 0.6 to 1.2 V, depending on the layer, so only the mean of many is a prediction. A state's shares are as our DFT code divides it among the atoms, and another division would give other shares.", "caution": "Some of these results are doubtful; see the notes after them.", "zero_of_the_shifts": "The blank only adds HfO₂ to HfO₂, which should shift nothing, yet its vacuum step lies 0.26 ± 0.05 V from that of the stack with no layer, for an unknown cause. So the zero of these shifts is unsure by about that much, and those from the blank were mostly more negative than the measured ones.", "threshold_shift_of_all_cells_V": {"mean": -0.391, "standard_error": 0.057, "cells": 126, "mean_from_the_stack_with_no_layer": -0.13}, "r2SCAN": {"vacuum_step_hafnia_less_silica_eV": -1.5, "slab_gap_eV": 1.377, "highest_filled_state_shares": {"O": 0.93, "Si": 0.03, "Hf": 0.0, "Ce": 0.03, "Dy": 0.01}, "lowest_empty_state_shares": {"O": 0.03, "Si": 0.0, "Hf": 0.0, "Ce": 0.96, "Dy": 0.0}, "threshold_shift_V": -0.5, "largest_force_left_eV_per_angstrom": 0.063, "dopants": {"Ce": {"effective_coordination_number": 4.73, "oxygen_bond_angstrom": 2.206, "share_of_its_oxygens_on_Si": 0.36, "share_of_its_oxygens_on_Hf": 0.52}, "Dy": {"effective_coordination_number": 4.64, "oxygen_bond_angstrom": 2.214, "share_of_its_oxygens_on_Si": 0.4, "share_of_its_oxygens_on_Hf": 0.5}}, "Si_O_Si_bridges": 42, "oxygens_on_one_Si": 12, "O_O_bonds": 0}, "HSE06_on_that_structure": {"vacuum_step_hafnia_less_silica_eV": -1.615, "slab_gap_eV": 2.808}, "structure_from_the_learned_potentials": {"cell_angstrom": [10.5, 10.5, 29.0], "elements": "O O O O Si O O Si O O O Si O O Si O O Si O O O O O O O O O O Si O Si O Si O O Si O Si O O O O Si O Si O O Si O O Si Si Si O O Si O O O O O Si Si O Si Si O Si Si Si O O O O O O O O O O O Hf Hf O Hf Hf O O O O O O O O O O O O O Hf O Hf O Hf O O O Hf O O O O Hf O O O O O Hf O Hf O Hf Hf Hf Hf Hf Hf Hf Hf O O O Hf Hf O O Hf O O O Hf O Hf O Ce O O O O O Ce Ce Ce Dy O O O O Ce O Ce Dy O O O O", "tags": "10111101010011110011001101001001100010001001010101010111000000010100100111211111222121211122212122222212121112221111221211211111212212222222111211111111111111111111111", "positions_angstrom": [[1.328, 1.746, 9.857], [8.316, 8.392, 5.231], [9.261, 8.975, 18.282], [5.515, 6.447, 14.486], [8.899, 2.945, 10.982], [9.219, 3.829, 12.336], [6.318, 6.711, 5.052], [5.698, 2.504, 13.86], [1.421, 1.264, 5.306], [3.59, 0.444, 10.205], [6.534, 1.057, 5.731], [5.37, 5.598, 5.744], [6.044, 10.194, 10.305], [4.084, 5.4, 9.594], [9.628, 7.565, 10.167], [2.713, 2.354, 12.044], [9.181, 1.003, 5.372], [1.27, 0.757, 8.603], [5.32, 2.136, 9.542], [7.326, 3.201, 10.714], [0.269, 9.429, 5.507], [5.67, 9.144, 5.539], [9.572, 3.623, 9.656], [3.107, 7.572, 8.548], [2.613, 5.385, 7.347], [4.912, 6.634, 11.865], [7.86, 4.992, 7.909], [8.038, 2.604, 7.089], [4.086, 5.404, 11.224], [3.978, 0.631, 5.507], [2.709, 4.539, 5.963], [9.902, 7.923, 11.719], [1.988, 8.217, 9.57], [3.137, 3.019, 6.26], [5.168, 0.045, 7.804], [8.206, 8.943, 8.131], [1.392, 9.709, 9.161], [0.126, 0.5, 5.89], [1.202, 4.577, 5.371], [2.591, 0.856, 7.676], [4.298, 3.189, 14.254], [9.595, 8.329, 7.553], [6.825, 8.054, 5.814], [2.474, 8.036, 11.084], [2.78, 1.459, 6.175], [5.698, 1.866, 12.281], [8.992, 4.563, 5.569], [6.086, 6.666, 13.011], [10.44, 6.802, 5.579], [2.668, 5.244, 12.007], [10.389, 5.257, 6.052], [2.371, 1.176, 11.015], [3.793, 6.082, 8.188], [9.211, 1.393, 11.33], [8.961, 6.128, 9.87], [5.797, 2.832, 10.922], [3.939, 5.173, 5.075], [8.042, 10.459, 7.566], [7.034, 8.044, 7.443], [0.086, 0.824, 7.502], [4.993, 6.322, 7.145], [9.786, 8.22, 5.937], [7.77, 4.099, 6.559], [8.543, 8.746, 9.707], [9.235, 4.966, 8.778], [5.01, 0.525, 9.379], [6.305, 4.276, 5.9], [5.329, 0.082, 6.182], [8.074, 4.504, 13.311], [7.97, 1.132, 6.454], [10.423, 5.112, 7.686], [0.59, 7.341, 9.496], [2.172, 3.353, 19.602], [7.711, 2.25, 19.262], [5.814, 7.118, 23.893], [1.379, 8.075, 18.053], [5.046, 3.658, 20.149], [7.647, 5.129, 18.92], [4.554, 0.194, 20.332], [4.956, 4.065, 11.466], [8.576, 1.867, 22.131], [1.856, 8.864, 23.52], [4.442, 0.115, 22.42], [4.528, 9.221, 17.92], [9.69, 3.617, 22.42], [8.491, 9.07, 15.996], [5.854, 5.362, 21.937], [10.106, 3.577, 20.264], [1.136, 5.599, 14.337], [4.678, 7.122, 20.336], [8.255, 7.113, 23.946], [3.004, 0.115, 23.944], [3.327, 5.365, 22.132], [6.526, 8.994, 16.06], [0.563, 7.117, 23.892], [1.807, 10.497, 19.195], [5.814, 3.614, 23.895], [0.606, 8.863, 21.935], [3.004, 3.614, 23.948], [1.855, 5.364, 23.52], [8.255, 0.114, 23.944], [7.108, 8.864, 23.521], [0.926, 8.808, 13.729], [1.856, 1.862, 23.52], [6.812, 7.53, 18.887], [0.604, 5.365, 21.933], [9.973, 0.097, 20.325], [0.63, 8.747, 19.763], [1.909, 7.201, 20.355], [3.327, 1.866, 22.131], [8.578, 8.864, 22.131], [8.575, 5.366, 22.13], [5.671, 5.545, 19.49], [6.846, 8.106, 12.873], [5.445, 1.637, 17.813], [10.218, 1.839, 18.29], [8.255, 3.616, 23.947], [5.854, 1.857, 21.938], [2.457, 9.563, 17.369], [0.604, 1.856, 21.936], [5.439, 0.301, 16.444], [10.244, 5.365, 18.04], [7.107, 1.863, 23.522], [10.255, 5.177, 15.827], [5.476, 8.91, 19.718], [8.99, 3.656, 18.55], [1.01, 1.812, 19.863], [5.756, 1.788, 19.744], [4.441, 3.616, 22.424], [8.643, 0.392, 18.803], [3.004, 7.114, 23.945], [5.855, 8.862, 21.937], [9.782, 7.162, 20.193], [9.692, 0.116, 22.418], [7.107, 5.364, 23.522], [3.327, 8.865, 22.13], [0.564, 3.617, 23.889], [4.442, 7.117, 22.421], [5.814, 0.116, 23.893], [0.563, 0.115, 23.892], [0.719, 1.382, 13.959], [8.713, 6.939, 18.478], [4.731, 5.776, 17.846], [9.692, 7.115, 22.418], [1.606, 0.04, 11.88], [1.422, 5.378, 19.774], [8.842, 9.974, 14.254], [8.33, 0.44, 16.794], [1.009, 3.474, 15.683], [6.009, 1.132, 14.687], [3.532, 0.479, 16.06], [2.483, 10.083, 14.244], [10.07, 10.206, 12.485], [2.211, 3.623, 13.728], [4.888, 7.316, 16.315], [3.058, 8.404, 15.748], [0.934, 10.401, 16.263], [4.347, 9.702, 13.253], [8.886, 5.224, 14.47], [10.242, 1.656, 15.825], [6.931, 10.323, 19.562], [6.158, 9.997, 12.463], [1.286, 6.991, 12.537], [7.191, 5.58, 12.519], [9.083, 3.545, 16.536], [9.034, 7.117, 16.438], [7.056, 3.385, 13.919]]}, "structure_after_r2SCAN": {"cell_angstrom": [10.5, 10.5, 29.0], "elements": "O O O O Si O O Si O O O Si O O Si O O Si O O O O O O O O O O Si O Si O Si O O Si O Si O O O O Si O Si O O Si O O Si Si Si O O Si O O O O O Si Si O Si Si O Si Si Si O O O O O O O O O O O Hf Hf O Hf Hf O O O O O O O O O O O O O Hf O Hf O Hf O O O Hf O O O O Hf O O O O O Hf O Hf O Hf Hf Hf Hf Hf Hf Hf Hf O O O Hf Hf O O Hf O O O Hf O Hf O Ce O O O O O Ce Ce Ce Dy O O O O Ce O Ce Dy O O O O", "tags": "10111101010011110011001101001001100010001001010101010111000000010100100111211111222121211122212122222212121112221111221211211111212212222222111211111111111111111111111", "positions_angstrom": [[1.385, 1.726, 9.883], [8.316, 8.392, 5.231], [9.744, 9.009, 18.077], [5.759, 6.424, 14.318], [9.035, 2.9, 10.898], [9.448, 3.781, 12.226], [6.318, 6.711, 5.052], [6.046, 2.469, 13.79], [1.421, 1.264, 5.306], [3.708, 0.495, 10.113], [6.534, 1.057, 5.731], [5.37, 5.598, 5.744], [6.202, 10.267, 10.233], [4.145, 5.384, 9.566], [9.654, 7.568, 10.169], [2.933, 2.454, 11.938], [9.181, 1.003, 5.372], [1.27, 0.757, 8.603], [5.444, 2.188, 9.498], [7.478, 3.243, 10.64], [0.269, 9.429, 5.507], [5.67, 9.144, 5.539], [9.679, 3.6, 9.577], [3.119, 7.574, 8.532], [2.613, 5.385, 7.347], [5.217, 6.686, 11.695], [7.86, 4.992, 7.909], [8.038, 2.604, 7.089], [4.31, 5.461, 11.17], [3.978, 0.631, 5.507], [2.709, 4.539, 5.963], [9.974, 7.969, 11.706], [2.022, 8.226, 9.557], [3.137, 3.019, 6.26], [5.168, 0.045, 7.804], [8.206, 8.943, 8.131], [1.392, 9.716, 9.188], [0.126, 0.5, 5.89], [1.202, 4.577, 5.371], [2.591, 0.856, 7.676], [4.656, 3.125, 14.249], [9.595, 8.329, 7.553], [6.825, 8.054, 5.814], [2.554, 8.052, 11.055], [2.78, 1.459, 6.175], [5.934, 1.888, 12.208], [8.992, 4.563, 5.569], [6.367, 6.686, 12.865], [10.44, 6.802, 5.579], [2.934, 5.345, 12.026], [10.389, 5.257, 6.052], [2.555, 1.248, 10.962], [3.793, 6.082, 8.188], [9.26, 1.332, 11.254], [8.998, 6.121, 9.887], [5.958, 2.872, 10.867], [3.939, 5.173, 5.075], [8.042, 10.459, 7.566], [7.034, 8.044, 7.443], [0.086, 0.824, 7.502], [4.993, 6.322, 7.145], [9.786, 8.22, 5.937], [7.77, 4.099, 6.559], [8.557, 8.733, 9.708], [9.235, 4.966, 8.778], [5.13, 0.578, 9.341], [6.305, 4.276, 5.9], [5.329, 0.082, 6.182], [8.364, 4.515, 13.215], [7.97, 1.132, 6.454], [10.423, 5.112, 7.686], [0.63, 7.339, 9.516], [2.706, 3.409, 19.383], [8.243, 2.281, 19.127], [6.418, 7.166, 23.734], [1.905, 8.111, 17.925], [5.595, 3.704, 20.005], [8.198, 5.175, 18.818], [5.105, 0.235, 20.172], [5.148, 4.11, 11.445], [9.18, 1.915, 21.972], [2.46, 8.912, 23.36], [5.047, 0.163, 22.261], [5.038, 9.252, 17.761], [10.294, 3.665, 22.261], [8.951, 9.078, 15.912], [6.458, 5.409, 21.778], [10.672, 3.604, 20.112], [1.493, 5.674, 14.289], [5.227, 7.164, 20.182], [8.86, 7.161, 23.786], [3.608, 0.162, 23.785], [3.931, 5.413, 21.973], [6.999, 8.965, 15.933], [1.167, 7.164, 23.732], [2.353, 10.557, 19.033], [6.418, 3.662, 23.736], [1.21, 8.911, 21.775], [3.608, 3.662, 23.788], [2.46, 5.412, 23.36], [8.859, 0.162, 23.785], [7.712, 8.911, 23.362], [1.209, 8.79, 13.644], [2.46, 1.91, 23.361], [7.361, 7.568, 18.77], [1.208, 5.413, 21.774], [10.535, 0.131, 20.159], [1.211, 8.809, 19.638], [2.497, 7.263, 20.21], [3.931, 1.914, 21.972], [9.182, 8.912, 21.971], [9.18, 5.413, 21.97], [6.232, 5.592, 19.353], [7.138, 8.118, 12.788], [5.961, 1.653, 17.661], [10.732, 1.879, 18.124], [8.859, 3.664, 23.788], [6.458, 1.904, 21.778], [2.952, 9.624, 17.222], [1.208, 1.904, 21.776], [5.904, 0.28, 16.336], [10.76, 5.394, 17.904], [7.711, 1.911, 23.362], [10.602, 5.235, 15.714], [6.017, 8.949, 19.573], [9.508, 3.69, 18.436], [1.544, 1.882, 19.695], [6.292, 1.832, 19.586], [5.045, 3.664, 22.265], [9.17, 0.422, 18.666], [3.608, 7.162, 23.786], [6.459, 8.91, 21.778], [10.365, 7.229, 20.037], [10.297, 0.163, 22.259], [7.711, 5.412, 23.363], [3.931, 8.912, 21.971], [1.168, 3.664, 23.73], [5.046, 7.164, 22.262], [6.418, 0.164, 23.734], [1.167, 0.163, 23.732], [0.978, 1.352, 13.825], [9.253, 6.973, 18.364], [5.267, 5.8, 17.723], [10.296, 7.163, 22.259], [1.949, 0.066, 11.884], [1.985, 5.449, 19.612], [9.215, 10.007, 14.175], [8.781, 0.475, 16.671], [1.416, 3.503, 15.527], [6.432, 1.075, 14.536], [4.012, 0.483, 15.897], [2.874, 10.023, 14.108], [10.397, 10.245, 12.41], [2.64, 3.741, 13.688], [5.343, 7.325, 16.185], [3.518, 8.424, 15.603], [1.419, 10.428, 16.129], [4.717, 9.74, 13.069], [9.257, 5.248, 14.307], [10.644, 1.677, 15.7], [7.473, 10.355, 19.427], [6.558, 10.041, 12.338], [1.361, 6.974, 12.452], [7.473, 5.583, 12.42], [9.496, 3.589, 16.42], [9.502, 7.098, 16.302], [7.362, 3.404, 13.862]]}, "notes_on_the_results": {"known_limit": "Where our DFT code holds a lanthanide's 4f shell in the core, it uses pslibrary's PAW files with an added f projector. That projector was set by agreement with VASP, so a repeat in VASP isn't wholly independent. "}, "run_times": ["melt and quench of 2 cells with the learned potential PET-MAD, 64 runs (167 atoms): 2,269 to 6,037 s each on 4 vCPUs (AMD EPYC, Intel Xeon).", "r²SCAN relaxation in our DFT code, 127 runs (167 atoms): 453 to 4,989 s each on 16 vCPUs (AMD EPYC, Intel Xeon).", "HSE06 single point in our DFT code, 4 runs (167 atoms): 740 to 1,771 s each on 16 vCPUs (Intel Xeon).", "r²SCAN relaxation in our DFT code, with no result as it passed its time limit: 21,604 s on 16 vCPUs (Intel Xeon)."]}